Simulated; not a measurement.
{"formula": "Mn2SnSe4", "space_group": "Pnma", "property": "a calculation that gave no result", "of": {"calculation": "the electrons' response", "settings": {"functional": "hse06"}}, "method": {"name": "the electrons' response in HSE06, for the crystal as relaxed in r²SCAN+rVV10", "program": "dft"}, "notes": ["The remaining notes are on the crystal's structure and ground state.", "Without a U, the gap in r²SCAN+rVV10 of a compound with moments on an open d shell can be several times too narrow.", "r²SCAN+rVV10 can choose the wrong magnetic order, or give one to a crystal that really has none."], "structure": {"cell": {"a": 13.452, "b": 7.789, "c": 6.496}, "sites": [["Mn", "4a", 0, 0, 0], ["Mn", "4c", 0.2309, 0.25, 0.5009], ["Sn", "4c", 0.4116, 0.25, 0.0801], ["Se", "4c", 0.081, 0.25, 0.244], ["Se", "4c", 0.4078, 0.25, 0.694], ["Se", "8d", 0.1701, 0.0019, 0.7626]], "relaxed_in": "r²SCAN+rVV10", "starting_structure": "a calculated one from the Materials Project"}, "ground_state": {"method": "r²SCAN+rVV10", "program": "dft", "energy_above_hull_meV_per_atom": 35, "magnetic_order": "antiferromagnetic"}, "notes_on_the_results": {"notes": ["It was stopped before it finished."]}, "run_times": {"this_calculation": ["HSE06 single point (28 atoms, 18 k-points, spin-polarised): 1.9 min on 16 vCPUs (AMD EPYC).", "HSE06 DFPT permittivity and Born charges with their ground state, unfinished (28 atoms, 18 k-points, spin-polarised): 10 h on 32 vCPUs (AMD EPYC).", "Together these used 321 vCPU-hours."]}}